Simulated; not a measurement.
{"material": "amorphous Ca₀.₈Ta₀.₂O₁.₁₁N₀.₁₂ on GaN", "family": "amorphous insulators on GaN and silicon carbide", "design": {"channel": "GaN", "host": "Ca", "guest": "Ta", "share": 0.2, "nitrogen": 0.1}, "what": "one periodic stack of amorphous Ca₀.₈Ta₀.₂O₁.₁₁N₀.₁₂ and GaN(0001), with two interfaces", "formula": "Ca40Ga120Ta10H18N126O65", "method": "Quenched from the melt with the learned potential PET-MAD, and partly relaxed in r²SCAN with the channel's inner planes held. The barriers use this stack's line-up, HSE06 edges for the channel, and dielectric-dependent PBE0 edges for the vibrating glass. The channel is two mirrored halves, whose backs are capped with hydrogen and face each other across a gap.", "check_against_measurements": {"summary": "Barriers for holes were compared with 18 photoemission values from three groups, mostly of simple oxides on GaN. A change of insulator within one group's values was 0.63 eV off, against 1.03 eV for predicting no change, but among the metal oxides alone it was hardly better than predicting no change. Barriers for electrons failed the same check (1.6 eV off, no better than no change), and oxynitrides, the interface's own dipole and the other properties are unchecked.", "properties": {"barrier for holes": {"bar": "missed, with an error in a change of 0.63 eV, where 0.5 was allowed and predicting no change gives 1.03", "least_change_taken_as_resolved": "0.65 eV"}}, "failed": {"barrier for electrons": "an error in a change of 1.63 eV, against a bar of 0.50 and 1.60 for predicting no change"}}, "known_limit": "Against 12 measured cases on GaN and SiC, ten of this method's conduction edges were within about 0.8 eV, as often high as low. MgO's was about 3 eV too low, and that of an oxide of Al and Ti 1.5 eV too high. So a change in the barrier for electrons between insulators was no better than predicting none.", "caveats": ["By our own rule, a cell is partly crystallised if its cations' strongest Bragg peak is over half a perfect crystal's. Glassy ones have 0.15 to 0.4 of it, and some lie between.", "The hybrid's gaps of these glasses can miss those of real films by about 2 eV either way. Silica's is 9.9 eV against a measured 8.9 (Afanas'ev and Stesmans, 2000), and MgO's barriers on GaN are 2.3 eV for holes and 0.1 for electrons, against a measured 1.2 and 2.8 (Supardan and colleagues, 2019)."], "quench_ps": 13.8, "partly_crystallised": false, "strongest_bragg_peak_of_the_cations": 0.329, "barriers_ev": {"electrons": 1.169, "holes": 0.388}, "r2scan_gap_at_one_k_point_ev": 1.892, "largest_force_left_ev_angstrom": 0.808, "structure_from_learned_potential": {"lattice_angstrom": [[9.567, 5.524, 0.0], [-9.567, 5.524, 0.0], [0.0, 0.0, 51.796]], "sites_fractional": [["Ga", 0.9976, 0.4908, 0.5355], ["Ga", 0.1514, 0.818, 0.5458], ["Ga", 0.0126, 0.0003, 0.5431], ["Ga", 0.1648, 0.3225, 0.543], ["Ga", 0.3248, 0.6563, 0.5426], ["Ga", 0.3514, 0.1696, 0.5446], ["Ga", 0.4974, 0.5082, 0.5417], ["Ga", 0.6892, 0.8413, 0.541], ["Ga", 0.493, 0.9841, 0.5435], ["Ga", 0.6843, 0.3296, 0.5422], ["Ga", 0.8201, 0.6467, 0.5411], ["Ga", 0.8255, 0.1836, 0.5406], ["N", 0.1634, 0.6635, 0.529], ["N", 0.3256, 0.9885, 0.5324], ["N", 0.1804, 0.1646, 0.5303], ["N", 0.3245, 0.492, 0.5289], ["N", 0.5033, 0.8233, 0.5311], ["N", 0.5135, 0.3407, 0.5315], ["N", 0.6674, 0.6665, 0.5282], ["N", 0.8478, 0.0179, 0.5303], ["N", 0.649, 0.1511, 0.5274], ["N", 0.8351, 0.4946, 0.5266], ["N", 0.9904, 0.8233, 0.5306], ["N", 0.0045, 0.3291, 0.5277], ["Ga", 0.1678, 0.6684, 0.4912], ["Ga", 0.3322, 0.9986, 0.4933], ["Ga", 0.169, 0.1665, 0.4924], ["Ga", 0.3318, 0.4989, 0.4917], ["Ga", 0.5008, 0.8324, 0.4926], ["Ga", 0.5017, 0.3342, 0.4928], ["Ga", 0.6664, 0.6665, 0.4911], ["Ga", 0.8361, 0.0031, 0.4922], ["Ga", 0.6637, 0.1644, 0.4908], ["Ga", 0.8322, 0.4996, 0.4898], ["Ga", 0.9992, 0.8321, 0.4926], ["Ga", 0.0012, 0.3315, 0.4904], ["N", 0.0, 0.5, 0.4792], ["N", 0.1667, 0.8333, 0.4792], ["N", 0.0, 0.0, 0.4792], ["N", 0.1667, 0.3333, 0.4792], ["N", 0.3333, 0.6667, 0.4792], ["N", 0.3333, 0.1667, 0.4792], ["N", 0.5, 0.5, 0.4792], ["N", 0.6667, 0.8333, 0.4792], ["N", 0.5, 0.0, 0.4792], ["N", 0.6667, 0.3333, 0.4792], ["N", 0.8333, 0.6667, 0.4792], ["N", 0.8333, 0.1667, 0.4792], ["Ga", 0.0, 0.5, 0.4414], ["Ga", 0.1667, 0.8333, 0.4414], ["Ga", 0.0, 0.0, 0.4414], ["Ga", 0.1667, 0.3333, 0.4414], ["Ga", 0.3333, 0.6667, 0.4414], ["Ga", 0.3333, 0.1667, 0.4414], ["Ga", 0.5, 0.5, 0.4414], ["Ga", 0.6667, 0.8333, 0.4414], ["Ga", 0.5, 0.0, 0.4414], ["Ga", 0.6667, 0.3333, 0.4414], ["Ga", 0.8333, 0.6667, 0.4414], ["Ga", 0.8333, 0.1667, 0.4414], ["N", 0.1667, 0.6667, 0.4291], ["N", 0.3333, 1.0, 0.4291], ["N", 0.1667, 0.1667, 0.4291], ["N", 0.3333, 0.5, 0.4291], ["N", 0.5, 0.8333, 0.4291], ["N", 0.5, 0.3333, 0.4291], ["N", 0.6667, 0.6667, 0.4291], ["N", 0.8333, 1.0, 0.4291], ["N", 0.6667, 0.1667, 0.4291], ["N", 0.8333, 0.5, 0.4291], ["N", 0.0, 0.8333, 0.4291], ["N", 1.0, 0.3333, 0.4291], ["Ga", 0.1667, 0.6667, 0.3913], ["Ga", 0.3333, 1.0, 0.3913], ["Ga", 0.1667, 0.1667, 0.3913], ["Ga", 0.3333, 0.5, 0.3913], ["Ga", 0.5, 0.8333, 0.3913], ["Ga", 0.5, 0.3333, 0.3913], ["Ga", 0.6667, 0.6667, 0.3913], ["Ga", 0.8333, 1.0, 0.3913], ["Ga", 0.6667, 0.1667, 0.3913], ["Ga", 0.8333, 0.5, 0.3913], ["Ga", 0.0, 0.8333, 0.3913], ["Ga", 1.0, 0.3333, 0.3913], ["N", 0.0, 0.5, 0.3789], ["N", 0.1667, 0.8333, 0.3789], ["N", 0.0, 0.0, 0.3789], ["N", 0.1667, 0.3333, 0.3789], ["N", 0.3333, 0.6667, 0.3789], ["N", 0.3333, 0.1667, 0.3789], ["N", 0.5, 0.5, 0.3789], ["N", 0.6667, 0.8333, 0.3789], ["N", 0.5, 0.0, 0.3789], ["N", 0.6667, 0.3333, 0.3789], ["N", 0.8333, 0.6667, 0.3789], ["N", 0.8333, 0.1667, 0.3789], ["Ga", 0.0, 0.5, 0.3411], ["Ga", 0.1667, 0.8333, 0.3411], ["Ga", 0.0, 0.0, 0.3411], ["Ga", 0.1667, 0.3333, 0.3411], ["Ga", 0.3333, 0.6667, 0.3411], ["Ga", 0.3333, 0.1667, 0.3411], ["Ga", 0.5, 0.5, 0.3411], ["Ga", 0.6667, 0.8333, 0.3411], ["Ga", 0.5, 0.0, 0.3411], ["Ga", 0.6667, 0.3333, 0.3411], ["Ga", 0.8333, 0.6667, 0.3411], ["Ga", 0.8333, 0.1667, 0.3411], ["N", 0.1667, 0.6667, 0.3288], ["N", 0.3333, 1.0, 0.3288], ["N", 0.1667, 0.1667, 0.3288], ["N", 0.3333, 0.5, 0.3288], ["N", 0.5, 0.8333, 0.3288], ["N", 0.5, 0.3333, 0.3288], ["N", 0.6667, 0.6667, 0.3288], ["N", 0.8333, 1.0, 0.3288], ["N", 0.6667, 0.1667, 0.3288], ["N", 0.8333, 0.5, 0.3288], ["N", 0.0, 0.8333, 0.3288], ["N", 1.0, 0.3333, 0.3288], ["H", 0.3333, 1.0, 0.3091], ["H", 0.1667, 0.1667, 0.3091], ["H", 0.3333, 0.5, 0.3091], ["H", 0.5, 0.8333, 0.3091], ["H", 0.6667, 0.6667, 0.3091], ["H", 0.6667, 0.1667, 0.3091], ["H", 0.8333, 0.5, 0.3091], ["H", 0.0, 0.8333, 0.3091], ["H", 1.0, 0.3333, 0.3091], ["Ga", 0.9799, 0.4792, 0.9984], ["Ga", 0.1761, 0.8292, 0.9969], ["Ga", 0.0047, 0.9979, 0.0077], ["Ga", 0.1667, 0.3356, 0.9986], ["Ga", 0.329, 0.6609, 0.0053], ["Ga", 0.3315, 0.1696, 0.9991], ["Ga", 0.5098, 0.5021, 0.9973], ["Ga", 0.6626, 0.8264, 0.9958], ["Ga", 0.5048, 0.0039, 0.9992], ["Ga", 0.6595, 0.3321, 0.0045], ["Ga", 0.843, 0.6743, 0.9988], ["Ga", 0.8412, 0.1598, 0.0019], ["N", 0.1556, 0.6527, 0.011], ["N", 0.3364, 0.0009, 0.0112], ["N", 0.1657, 0.1702, 0.0132], ["N", 0.3398, 0.4994, 0.0118], ["N", 0.4977, 0.8321, 0.0112], ["N", 0.4931, 0.3332, 0.0138], ["N", 0.6729, 0.6697, 0.0113], ["N", 0.8309, 0.9886, 0.0125], ["N", 0.6729, 0.1652, 0.0129], ["N", 0.8302, 0.5018, 0.0129], ["N", 0.0131, 0.8348, 0.0129], ["N", 0.0004, 0.3295, 0.0132], ["Ga", 0.1635, 0.6649, 0.0499], ["Ga", 0.3335, 0.0003, 0.0492], ["Ga", 0.1688, 0.1694, 0.0509], ["Ga", 0.3349, 0.4984, 0.0501], ["Ga", 0.5015, 0.8347, 0.05], ["Ga", 0.4982, 0.3338, 0.0506], ["Ga", 0.6673, 0.6669, 0.0489], ["Ga", 0.831, 0.9979, 0.0508], ["Ga", 0.6673, 0.166, 0.0505], ["Ga", 0.8338, 0.5012, 0.0503], ["Ga", 0.0014, 0.8311, 0.0508], ["Ga", 0.0007, 0.3337, 0.0503], ["N", 0.0, 0.5, 0.0625], ["N", 0.1667, 0.8333, 0.0625], ["N", 0.0, 0.0, 0.0625], ["N", 0.1667, 0.3333, 0.0625], ["N", 0.3333, 0.6667, 0.0625], ["N", 0.3333, 0.1667, 0.0625], ["N", 0.5, 0.5, 0.0625], ["N", 0.6667, 0.8333, 0.0625], ["N", 0.5, 0.0, 0.0625], ["N", 0.6667, 0.3333, 0.0625], ["N", 0.8333, 0.6667, 0.0625], ["N", 0.8333, 0.1667, 0.0625], ["Ga", 0.0, 0.5, 0.1003], ["Ga", 0.1667, 0.8333, 0.1003], ["Ga", 0.0, 0.0, 0.1003], ["Ga", 0.1667, 0.3333, 0.1003], ["Ga", 0.3333, 0.6667, 0.1003], ["Ga", 0.3333, 0.1667, 0.1003], ["Ga", 0.5, 0.5, 0.1003], ["Ga", 0.6667, 0.8333, 0.1003], ["Ga", 0.5, 0.0, 0.1003], ["Ga", 0.6667, 0.3333, 0.1003], ["Ga", 0.8333, 0.6667, 0.1003], ["Ga", 0.8333, 0.1667, 0.1003], ["N", 0.1667, 0.6667, 0.1126], ["N", 0.3333, 1.0, 0.1126], ["N", 0.1667, 0.1667, 0.1126], ["N", 0.3333, 0.5, 0.1126], ["N", 0.5, 0.8333, 0.1126], ["N", 0.5, 0.3333, 0.1126], ["N", 0.6667, 0.6667, 0.1126], ["N", 0.8333, 1.0, 0.1126], ["N", 0.6667, 0.1667, 0.1126], ["N", 0.8333, 0.5, 0.1126], ["N", 0.0, 0.8333, 0.1126], ["N", 1.0, 0.3333, 0.1126], ["Ga", 0.1667, 0.6667, 0.1504], ["Ga", 0.3333, 1.0, 0.1504], ["Ga", 0.1667, 0.1667, 0.1504], ["Ga", 0.3333, 0.5, 0.1504], ["Ga", 0.5, 0.8333, 0.1504], ["Ga", 0.5, 0.3333, 0.1504], ["Ga", 0.6667, 0.6667, 0.1504], ["Ga", 0.8333, 1.0, 0.1504], ["Ga", 0.6667, 0.1667, 0.1504], ["Ga", 0.8333, 0.5, 0.1504], ["Ga", 0.0, 0.8333, 0.1504], ["Ga", 1.0, 0.3333, 0.1504], ["N", 0.0, 0.5, 0.1628], ["N", 0.1667, 0.8333, 0.1628], ["N", 0.0, 0.0, 0.1628], ["N", 0.1667, 0.3333, 0.1628], ["N", 0.3333, 0.6667, 0.1628], ["N", 0.3333, 0.1667, 0.1628], ["N", 0.5, 0.5, 0.1628], ["N", 0.6667, 0.8333, 0.1628], ["N", 0.5, 0.0, 0.1628], ["N", 0.6667, 0.3333, 0.1628], ["N", 0.8333, 0.6667, 0.1628], ["N", 0.8333, 0.1667, 0.1628], ["Ga", 0.0, 0.5, 0.2006], ["Ga", 0.1667, 0.8333, 0.2006], ["Ga", 0.0, 0.0, 0.2006], ["Ga", 0.1667, 0.3333, 0.2006], ["Ga", 0.3333, 0.6667, 0.2006], ["Ga", 0.3333, 0.1667, 0.2006], ["Ga", 0.5, 0.5, 0.2006], ["Ga", 0.6667, 0.8333, 0.2006], ["Ga", 0.5, 0.0, 0.2006], ["Ga", 0.6667, 0.3333, 0.2006], ["Ga", 0.8333, 0.6667, 0.2006], ["Ga", 0.8333, 0.1667, 0.2006], ["N", 0.1667, 0.6667, 0.2129], ["N", 0.3333, 1.0, 0.2129], ["N", 0.1667, 0.1667, 0.2129], ["N", 0.3333, 0.5, 0.2129], ["N", 0.5, 0.8333, 0.2129], ["N", 0.5, 0.3333, 0.2129], ["N", 0.6667, 0.6667, 0.2129], ["N", 0.8333, 1.0, 0.2129], ["N", 0.6667, 0.1667, 0.2129], ["N", 0.8333, 0.5, 0.2129], ["N", 0.0, 0.8333, 0.2129], ["N", 1.0, 0.3333, 0.2129], ["H", 0.3333, 1.0, 0.2326], ["H", 0.1667, 0.1667, 0.2326], ["H", 0.3333, 0.5, 0.2326], ["H", 0.5, 0.8333, 0.2326], ["H", 0.6667, 0.6667, 0.2326], ["H", 0.6667, 0.1667, 0.2326], ["H", 0.8333, 0.5, 0.2326], ["H", 0.0, 0.8333, 0.2326], ["H", 1.0, 0.3333, 0.2326], ["O", 0.0403, 0.0018, 0.5788], ["Ta", 0.7674, 0.5389, 0.6477], ["O", 0.4837, 0.7609, 0.6281], ["Ca", 0.9049, 0.0953, 0.588], ["O", 0.8024, 0.7419, 0.7325], ["O", 0.2916, 0.0907, 0.7604], ["Ca", 0.6294, 0.256, 0.6736], ["Ca", 0.6059, 0.6789, 0.9278], ["O", 0.0984, 0.373, 0.7366], ["Ca", 0.5987, 0.1781, 0.5949], ["Ca", 0.2211, 0.1618, 0.6033], ["N", 0.9, 0.7049, 0.964], ["Ca", 0.3457, 0.0421, 0.9426], ["Ca", 0.6852, 0.9204, 0.6499], ["N", 0.2194, 0.8116, 0.9613], ["Ta", 0.9658, 0.065, 0.703], ["O", 0.0012, 0.9578, 0.8638], ["Ca", 0.0894, 0.545, 0.7646], ["Ca", 0.902, 0.0906, 0.8761], ["Ca", 0.3682, 0.7359, 0.6998], ["N", 0.8035, 0.2959, 0.5698], ["O", 0.3005, 0.4213, 0.7813], ["O", 0.6189, 0.4905, 0.6729], ["Ca", 0.3551, 0.9378, 0.7474], ["O", 0.9263, 0.7944, 0.7875], ["Ca", 0.7835, 0.5912, 0.7626], ["O", 0.0846, 0.9028, 0.9203], ["N", 0.8334, 0.0762, 0.7258], ["O", 0.7472, 0.863, 0.5754], ["Ta", 0.0503, 0.7465, 0.9414], ["O", 0.2941, 0.6573, 0.5775], ["Ca", 0.9055, 0.3836, 0.7137], ["O", 0.5404, 0.0353, 0.9633], ["Ca", 0.6394, 0.6724, 0.7035], ["O", 0.4106, 0.1982, 0.9063], ["O", 0.7286, 0.1223, 0.6718], ["O", 0.042, 0.0706, 0.7828], ["O", 0.3996, 0.1443, 0.6828], ["O", 0.5511, 0.4501, 0.7499], ["O", 0.8535, 0.4669, 0.6714], ["O", 0.9214, 0.5407, 0.7397], ["O", 0.6798, 0.3789, 0.6263], ["O", 0.5378, 0.5043, 0.9625], ["O", 0.6187, 0.2958, 0.9699], ["O", 0.9071, 0.6009, 0.8546], ["Ca", 0.019, 0.7679, 0.7211], ["Ca", 0.4551, 0.2442, 0.727], ["Ca", 0.0712, 0.2784, 0.8097], ["O", 0.0641, 0.4607, 0.6261], ["Ta", 0.7234, 0.2167, 0.9557], ["O", 0.1653, 0.3631, 0.9648], ["Ca", 0.8123, 0.8922, 0.7626], ["O", 0.3106, 0.3211, 0.7176], ["Ca", 0.315, 0.2768, 0.6663], ["O", 0.1881, 0.9402, 0.8123], ["O", 0.1301, 0.2884, 0.578], ["O", 0.3693, 0.5284, 0.6826], ["O", 0.7212, 0.5765, 0.9088], ["O", 0.5939, 0.8522, 0.6898], ["O", 0.7766, 0.5737, 0.5748], ["O", 0.0671, 0.0168, 0.7247], ["Ca", 0.4918, 0.5869, 0.6467], ["Ca", 0.3348, 0.362, 0.9417], ["O", 0.9943, 0.4206, 0.7984], ["O", 0.5968, 0.695, 0.7771], ["Ca", 0.0852, 0.6137, 0.6579], ["O", 0.9624, 0.2557, 0.8463], ["O", 0.3636, 0.3769, 0.6259], ["O", 0.1007, 0.7647, 0.58], ["O", 0.3593, 0.5891, 0.9281], ["Ca", 0.9862, 0.8011, 0.833], ["Ta", 0.5605, 0.1684, 0.8973], ["Ca", 0.5512, 0.4329, 0.5958], ["O", 0.6605, 0.2516, 0.8674], ["Ca", 0.2972, 0.817, 0.6044], ["O", 0.1456, 0.8002, 0.7615], ["O", 0.8908, 0.3979, 0.9665], ["O", 0.0085, 0.5867, 0.9214], ["Ca", 0.4433, 0.8159, 0.9402], ["N", 0.7171, 0.2661, 0.9209], ["O", 0.6416, 0.8257, 0.9614], ["Ca", 0.2489, 0.4739, 0.6023], ["O", 0.8327, 0.1324, 0.9659], ["O", 0.0592, 0.8172, 0.677], ["Ta", 0.2525, 0.951, 0.6727], ["O", 0.9436, 0.6589, 0.6297], ["O", 0.7777, 0.8929, 0.9068], ["Ca", 0.8766, 0.7812, 0.8905], ["O", 0.138, 0.5411, 0.6957], ["Ca", 0.7262, 0.4932, 0.9466], ["Ca", 0.9102, 0.0171, 0.9382], ["Ta", 0.1217, 0.9426, 0.7809], ["O", 0.0655, 0.1897, 0.9105], ["O", 0.3883, 0.6011, 0.733], ["O", 0.2968, 0.1716, 0.9652], ["Ta", 0.2101, 0.4142, 0.7058], ["O", 0.4748, 0.5461, 0.5755], ["Ca", 0.8813, 0.3933, 0.8345], ["O", 0.7307, 0.6908, 0.6366], ["O", 0.8605, 0.9192, 0.6805], ["Ta", 0.455, 0.5414, 0.7611], ["O", 0.4124, 0.2013, 0.5801], ["N", 0.0834, 0.2456, 0.6849], ["Ca", 0.9464, 0.5171, 0.5956], ["O", 0.479, 0.9825, 0.9071], ["O", 0.2804, 0.8864, 0.7062], ["O", 0.5315, 0.9215, 0.734], ["O", 0.8977, 0.0578, 0.629], ["O", 0.2975, 0.8466, 0.6511], ["O", 0.4969, 0.9668, 0.5798], ["Ca", 0.1787, 0.2226, 0.7537], ["Ca", 0.1177, 0.4502, 0.931], ["Ca", 0.9502, 0.2571, 0.6499], ["O", 0.1985, 0.0515, 0.6462], ["Ca", 0.1729, 0.0904, 0.8913], ["O", 0.6452, 0.2003, 0.7149], ["Ca", 0.8926, 0.7808, 0.5928], ["Ca", 0.9647, 0.896, 0.6467], ["Ta", 0.6622, 0.0316, 0.7092], ["Ca", 0.5302, 0.7673, 0.588], ["Ca", 0.8272, 0.476, 0.8895]]}, "structure_after_r2scan": {"lattice_angstrom": [[9.567, 5.524, 0.0], [-9.567, 5.524, 0.0], [0.0, 0.0, 51.796]], "sites_fractional": [["Ga", 0.9924, 0.4886, 0.5371], ["Ga", 0.1512, 0.8211, 0.5459], ["Ga", 0.0096, 0.0044, 0.5437], ["Ga", 0.1632, 0.3265, 0.5424], ["Ga", 0.3259, 0.6609, 0.5431], ["Ga", 0.3503, 0.1732, 0.5445], ["Ga", 0.4959, 0.5123, 0.5411], ["Ga", 0.6843, 0.845, 0.5408], ["Ga", 0.4936, 0.9894, 0.5438], ["Ga", 0.6844, 0.3364, 0.5416], ["Ga", 0.82, 0.6503, 0.5401], ["Ga", 0.8253, 0.1873, 0.5398], ["N", 0.1603, 0.6633, 0.5298], ["N", 0.3258, 0.9922, 0.5324], ["N", 0.1786, 0.167, 0.5306], ["N", 0.3225, 0.4957, 0.5286], ["N", 0.5018, 0.828, 0.531], ["N", 0.5121, 0.3443, 0.5312], ["N", 0.667, 0.6715, 0.528], ["N", 0.8462, 0.0204, 0.5301], ["N", 0.6486, 0.156, 0.5274], ["N", 0.8354, 0.4988, 0.5259], ["N", 0.9904, 0.8282, 0.5309], ["N", 0.0035, 0.3313, 0.5272], ["Ga", 0.1667, 0.6676, 0.4919], ["Ga", 0.3322, 0.9989, 0.4934], ["Ga", 0.1688, 0.1668, 0.4926], ["Ga", 0.3312, 0.4995, 0.4916], ["Ga", 0.5003, 0.8328, 0.4926], ["Ga", 0.5017, 0.3348, 0.4927], ["Ga", 0.6665, 0.6672, 0.4911], ["Ga", 0.8363, 0.0035, 0.4921], ["Ga", 0.6634, 0.1647, 0.4907], ["Ga", 0.8329, 0.5, 0.4895], ["Ga", 0.9994, 0.833, 0.4927], ["Ga", 0.0014, 0.3326, 0.4903], ["N", 0.0, 0.5, 0.4792], ["N", 0.1667, 0.8333, 0.4792], ["N", 0.0, 0.0, 0.4792], ["N", 0.1667, 0.3333, 0.4792], ["N", 0.3333, 0.6667, 0.4792], ["N", 0.3333, 0.1667, 0.4792], ["N", 0.5, 0.5, 0.4792], ["N", 0.6667, 0.8333, 0.4792], ["N", 0.5, 0.0, 0.4792], ["N", 0.6667, 0.3333, 0.4792], ["N", 0.8333, 0.6667, 0.4792], ["N", 0.8333, 0.1667, 0.4792], ["Ga", 0.0, 0.5, 0.4414], ["Ga", 0.1667, 0.8333, 0.4414], ["Ga", 0.0, 0.0, 0.4414], ["Ga", 0.1667, 0.3333, 0.4414], ["Ga", 0.3333, 0.6667, 0.4414], ["Ga", 0.3333, 0.1667, 0.4414], ["Ga", 0.5, 0.5, 0.4414], ["Ga", 0.6667, 0.8333, 0.4414], ["Ga", 0.5, 0.0, 0.4414], ["Ga", 0.6667, 0.3333, 0.4414], ["Ga", 0.8333, 0.6667, 0.4414], ["Ga", 0.8333, 0.1667, 0.4414], ["N", 0.1667, 0.6667, 0.4291], ["N", 0.3333, 1.0, 0.4291], ["N", 0.1667, 0.1667, 0.4291], ["N", 0.3333, 0.5, 0.4291], ["N", 0.5, 0.8333, 0.4291], ["N", 0.5, 0.3333, 0.4291], ["N", 0.6667, 0.6667, 0.4291], ["N", 0.8333, 1.0, 0.4291], ["N", 0.6667, 0.1667, 0.4291], ["N", 0.8333, 0.5, 0.4291], ["N", 0.0, 0.8333, 0.4291], ["N", 1.0, 0.3333, 0.4291], ["Ga", 0.1667, 0.6667, 0.3913], ["Ga", 0.3333, 1.0, 0.3913], ["Ga", 0.1667, 0.1667, 0.3913], ["Ga", 0.3333, 0.5, 0.3913], ["Ga", 0.5, 0.8333, 0.3913], ["Ga", 0.5, 0.3333, 0.3913], ["Ga", 0.6667, 0.6667, 0.3913], ["Ga", 0.8333, 1.0, 0.3913], ["Ga", 0.6667, 0.1667, 0.3913], ["Ga", 0.8333, 0.5, 0.3913], ["Ga", 0.0, 0.8333, 0.3913], ["Ga", 1.0, 0.3333, 0.3913], ["N", 0.0, 0.5, 0.3789], ["N", 0.1667, 0.8333, 0.3789], ["N", 0.0, 0.0, 0.3789], ["N", 0.1667, 0.3333, 0.3789], ["N", 0.3333, 0.6667, 0.3789], ["N", 0.3333, 0.1667, 0.3789], ["N", 0.5, 0.5, 0.3789], ["N", 0.6667, 0.8333, 0.3789], ["N", 0.5, 0.0, 0.3789], ["N", 0.6667, 0.3333, 0.3789], ["N", 0.8333, 0.6667, 0.3789], ["N", 0.8333, 0.1667, 0.3789], ["Ga", 0.0, 0.5, 0.3411], ["Ga", 0.1667, 0.8333, 0.3411], ["Ga", 0.0, 0.0, 0.3411], ["Ga", 0.1667, 0.3333, 0.3411], ["Ga", 0.3333, 0.6667, 0.3411], ["Ga", 0.3333, 0.1667, 0.3411], ["Ga", 0.5, 0.5, 0.3411], ["Ga", 0.6667, 0.8333, 0.3411], ["Ga", 0.5, 0.0, 0.3411], ["Ga", 0.6667, 0.3333, 0.3411], ["Ga", 0.8333, 0.6667, 0.3411], ["Ga", 0.8333, 0.1667, 0.3411], ["N", 0.1667, 0.6667, 0.3288], ["N", 0.3333, 1.0, 0.3288], ["N", 0.1667, 0.1667, 0.3288], ["N", 0.3333, 0.5, 0.3288], ["N", 0.5, 0.8333, 0.3288], ["N", 0.5, 0.3333, 0.3288], ["N", 0.6667, 0.6667, 0.3288], ["N", 0.8333, 1.0, 0.3288], ["N", 0.6667, 0.1667, 0.3288], ["N", 0.8333, 0.5, 0.3288], ["N", 0.0, 0.8333, 0.3288], ["N", 1.0, 0.3333, 0.3288], ["H", 0.3333, 1.0, 0.3091], ["H", 0.1667, 0.1667, 0.3091], ["H", 0.3333, 0.5, 0.3091], ["H", 0.5, 0.8333, 0.3091], ["H", 0.6667, 0.6667, 0.3091], ["H", 0.6667, 0.1667, 0.3091], ["H", 0.8333, 0.5, 0.3091], ["H", 0.0, 0.8333, 0.3091], ["H", 1.0, 0.3333, 0.3091], ["Ga", 0.98, 0.4809, 0.9981], ["Ga", 0.1765, 0.8313, 0.997], ["Ga", 0.0037, 0.9978, 0.0075], ["Ga", 0.1649, 0.3347, 0.9974], ["Ga", 0.3316, 0.6645, 0.0046], ["Ga", 0.3309, 0.1711, 0.999], ["Ga", 0.5101, 0.5039, 0.9968], ["Ga", 0.6576, 0.8274, 0.9971], ["Ga", 0.505, 0.0062, 0.9989], ["Ga", 0.6596, 0.3335, 0.0043], ["Ga", 0.8433, 0.6769, 0.9985], ["Ga", 0.8406, 0.1609, 0.0015], ["N", 0.1569, 0.6545, 0.0108], ["N", 0.3366, 0.0032, 0.0112], ["N", 0.1648, 0.1707, 0.0131], ["N", 0.3383, 0.4999, 0.0108], ["N", 0.4959, 0.8358, 0.0125], ["N", 0.4933, 0.3348, 0.0135], ["N", 0.6723, 0.6707, 0.0114], ["N", 0.8302, 0.9897, 0.0124], ["N", 0.6732, 0.1671, 0.0129], ["N", 0.8305, 0.5035, 0.0127], ["N", 0.013, 0.8357, 0.013], ["N", 0.0006, 0.3307, 0.0128], ["Ga", 0.1637, 0.6648, 0.0496], ["Ga", 0.3338, 0.0006, 0.0491], ["Ga", 0.1686, 0.1696, 0.0506], ["Ga", 0.3346, 0.4984, 0.0495], ["Ga", 0.5006, 0.8351, 0.0503], ["Ga", 0.498, 0.334, 0.0504], ["Ga", 0.6672, 0.6668, 0.0489], ["Ga", 0.8308, 0.9981, 0.0507], ["Ga", 0.6671, 0.1661, 0.0504], ["Ga", 0.8339, 0.5014, 0.0501], ["Ga", 0.0014, 0.8312, 0.0507], ["Ga", 0.0009, 0.3339, 0.05], ["N", 0.0, 0.5, 0.0625], ["N", 0.1667, 0.8333, 0.0625], ["N", 0.0, 0.0, 0.0625], ["N", 0.1667, 0.3333, 0.0625], ["N", 0.3333, 0.6667, 0.0625], ["N", 0.3333, 0.1667, 0.0625], ["N", 0.5, 0.5, 0.0625], ["N", 0.6667, 0.8333, 0.0625], ["N", 0.5, 0.0, 0.0625], ["N", 0.6667, 0.3333, 0.0625], ["N", 0.8333, 0.6667, 0.0625], ["N", 0.8333, 0.1667, 0.0625], ["Ga", 0.0, 0.5, 0.1003], ["Ga", 0.1667, 0.8333, 0.1003], ["Ga", 0.0, 0.0, 0.1003], ["Ga", 0.1667, 0.3333, 0.1003], ["Ga", 0.3333, 0.6667, 0.1003], ["Ga", 0.3333, 0.1667, 0.1003], ["Ga", 0.5, 0.5, 0.1003], ["Ga", 0.6667, 0.8333, 0.1003], ["Ga", 0.5, 0.0, 0.1003], ["Ga", 0.6667, 0.3333, 0.1003], ["Ga", 0.8333, 0.6667, 0.1003], ["Ga", 0.8333, 0.1667, 0.1003], ["N", 0.1667, 0.6667, 0.1126], ["N", 0.3333, 1.0, 0.1126], ["N", 0.1667, 0.1667, 0.1126], ["N", 0.3333, 0.5, 0.1126], ["N", 0.5, 0.8333, 0.1126], ["N", 0.5, 0.3333, 0.1126], ["N", 0.6667, 0.6667, 0.1126], ["N", 0.8333, 1.0, 0.1126], ["N", 0.6667, 0.1667, 0.1126], ["N", 0.8333, 0.5, 0.1126], ["N", 0.0, 0.8333, 0.1126], ["N", 1.0, 0.3333, 0.1126], ["Ga", 0.1667, 0.6667, 0.1504], ["Ga", 0.3333, 1.0, 0.1504], ["Ga", 0.1667, 0.1667, 0.1504], ["Ga", 0.3333, 0.5, 0.1504], ["Ga", 0.5, 0.8333, 0.1504], ["Ga", 0.5, 0.3333, 0.1504], ["Ga", 0.6667, 0.6667, 0.1504], ["Ga", 0.8333, 1.0, 0.1504], ["Ga", 0.6667, 0.1667, 0.1504], ["Ga", 0.8333, 0.5, 0.1504], ["Ga", 0.0, 0.8333, 0.1504], ["Ga", 1.0, 0.3333, 0.1504], ["N", 0.0, 0.5, 0.1628], ["N", 0.1667, 0.8333, 0.1628], ["N", 0.0, 0.0, 0.1628], ["N", 0.1667, 0.3333, 0.1628], ["N", 0.3333, 0.6667, 0.1628], ["N", 0.3333, 0.1667, 0.1628], ["N", 0.5, 0.5, 0.1628], ["N", 0.6667, 0.8333, 0.1628], ["N", 0.5, 0.0, 0.1628], ["N", 0.6667, 0.3333, 0.1628], ["N", 0.8333, 0.6667, 0.1628], ["N", 0.8333, 0.1667, 0.1628], ["Ga", 0.0, 0.5, 0.2006], ["Ga", 0.1667, 0.8333, 0.2006], ["Ga", 0.0, 0.0, 0.2006], ["Ga", 0.1667, 0.3333, 0.2006], ["Ga", 0.3333, 0.6667, 0.2006], ["Ga", 0.3333, 0.1667, 0.2006], ["Ga", 0.5, 0.5, 0.2006], ["Ga", 0.6667, 0.8333, 0.2006], ["Ga", 0.5, 0.0, 0.2006], ["Ga", 0.6667, 0.3333, 0.2006], ["Ga", 0.8333, 0.6667, 0.2006], ["Ga", 0.8333, 0.1667, 0.2006], ["N", 0.1667, 0.6667, 0.2129], ["N", 0.3333, 1.0, 0.2129], ["N", 0.1667, 0.1667, 0.2129], ["N", 0.3333, 0.5, 0.2129], ["N", 0.5, 0.8333, 0.2129], ["N", 0.5, 0.3333, 0.2129], ["N", 0.6667, 0.6667, 0.2129], ["N", 0.8333, 1.0, 0.2129], ["N", 0.6667, 0.1667, 0.2129], ["N", 0.8333, 0.5, 0.2129], ["N", 0.0, 0.8333, 0.2129], ["N", 1.0, 0.3333, 0.2129], ["H", 0.3333, 1.0, 0.2326], ["H", 0.1667, 0.1667, 0.2326], ["H", 0.3333, 0.5, 0.2326], ["H", 0.5, 0.8333, 0.2326], ["H", 0.6667, 0.6667, 0.2326], ["H", 0.6667, 0.1667, 0.2326], ["H", 0.8333, 0.5, 0.2326], ["H", 0.0, 0.8333, 0.2326], ["H", 1.0, 0.3333, 0.2326], ["O", 0.0295, 0.0096, 0.5798], ["Ta", 0.7461, 0.5612, 0.6452], ["O", 0.4788, 0.7952, 0.6302], ["Ca", 0.8961, 0.1094, 0.588], ["O", 0.8182, 0.8094, 0.7335], ["O", 0.252, 0.1069, 0.7594], ["Ca", 0.6103, 0.2762, 0.6735], ["Ca", 0.613, 0.6918, 0.9314], ["O", 0.0584, 0.4064, 0.735], ["Ca", 0.6, 0.1972, 0.5946], ["Ca", 0.2165, 0.1772, 0.6022], ["N", 0.8981, 0.7125, 0.9637], ["Ca", 0.3438, 0.0475, 0.9416], ["Ca", 0.6668, 0.9665, 0.6524], ["N", 0.216, 0.8166, 0.9613], ["Ta", 0.9449, 0.0961, 0.6996], ["O", 0.9999, 0.975, 0.8647], ["Ca", 0.0588, 0.5704, 0.7648], ["Ca", 0.9149, 0.1194, 0.8765], ["Ca", 0.3451, 0.7694, 0.6951], ["N", 0.8122, 0.3121, 0.5685], ["O", 0.2762, 0.4336, 0.7769], ["O", 0.6475, 0.5889, 0.6722], ["Ca", 0.3398, 0.9617, 0.7509], ["O", 0.9002, 0.8135, 0.7896], ["Ca", 0.7499, 0.6264, 0.7608], ["O", 0.0936, 0.92, 0.9209], ["N", 0.8298, 0.1052, 0.7266], ["O", 0.7405, 0.8763, 0.5751], ["Ta", 0.0498, 0.7569, 0.9412], ["O", 0.3007, 0.6755, 0.578], ["Ca", 0.8786, 0.4239, 0.7128], ["O", 0.5379, 0.0411, 0.9632], ["Ca", 0.664, 0.7461, 0.7038], ["O", 0.4162, 0.217, 0.9072], ["O", 0.7256, 0.163, 0.6741], ["O", 0.0066, 0.0886, 0.782], ["O", 0.3795, 0.1887, 0.6824], ["O", 0.5363, 0.4744, 0.7434], ["O", 0.8329, 0.4844, 0.6688], ["O", 0.8974, 0.5797, 0.7392], ["O", 0.6508, 0.381, 0.6284], ["O", 0.54, 0.5064, 0.9621], ["O", 0.6234, 0.3021, 0.9697], ["O", 0.9004, 0.6137, 0.8545], ["Ca", 0.0133, 0.8038, 0.7223], ["Ca", 0.4097, 0.2581, 0.7265], ["Ca", 0.0659, 0.3059, 0.8095], ["O", 0.0607, 0.5013, 0.6257], ["Ta", 0.7235, 0.2195, 0.9552], ["O", 0.1509, 0.3409, 0.963], ["Ca", 0.7737, 0.9223, 0.7642], ["O", 0.2931, 0.3821, 0.7237], ["Ca", 0.2717, 0.2999, 0.6647], ["O", 0.1669, 0.9744, 0.8128], ["O", 0.1247, 0.298, 0.5775], ["O", 0.3335, 0.5464, 0.6799], ["O", 0.7283, 0.5952, 0.9097], ["O", 0.5749, 0.8987, 0.6937], ["O", 0.775, 0.5774, 0.5736], ["O", 0.0809, 0.0726, 0.7146], ["Ca", 0.4782, 0.6105, 0.6468], ["Ca", 0.3372, 0.3649, 0.9397], ["O", 0.9791, 0.4363, 0.7982], ["O", 0.564, 0.7003, 0.767], ["Ca", 0.0649, 0.6512, 0.6573], ["O", 0.9579, 0.2761, 0.8466], ["O", 0.3454, 0.397, 0.6256], ["O", 0.1025, 0.7758, 0.5804], ["O", 0.3601, 0.5957, 0.9293], ["Ca", 0.9709, 0.8136, 0.8334], ["Ta", 0.561, 0.1811, 0.8971], ["Ca", 0.541, 0.4505, 0.5969], ["O", 0.6539, 0.2643, 0.867], ["Ca", 0.3041, 0.8352, 0.6049], ["O", 0.125, 0.8259, 0.7629], ["O", 0.8936, 0.4008, 0.9659], ["O", 0.0136, 0.5995, 0.9212], ["Ca", 0.4361, 0.8213, 0.9395], ["N", 0.7192, 0.2718, 0.9206], ["O", 0.6031, 0.8124, 0.9643], ["Ca", 0.2308, 0.4845, 0.6018], ["O", 0.8285, 0.1305, 0.9656], ["O", 0.0471, 0.8483, 0.6775], ["Ta", 0.238, 0.9887, 0.6745], ["O", 0.923, 0.6963, 0.6304], ["O", 0.8033, 0.9305, 0.9112], ["Ca", 0.8777, 0.8058, 0.8926], ["O", 0.115, 0.5832, 0.6944], ["Ca", 0.7307, 0.4979, 0.9461], ["Ca", 0.9632, 0.0711, 0.9387], ["Ta", 0.0917, 0.9651, 0.7816], ["O", 0.1002, 0.2263, 0.9088], ["O", 0.3372, 0.6323, 0.7302], ["O", 0.2951, 0.1744, 0.9651], ["Ta", 0.183, 0.458, 0.7057], ["O", 0.4691, 0.5578, 0.5738], ["Ca", 0.867, 0.4061, 0.8339], ["O", 0.6697, 0.6486, 0.6219], ["O", 0.8319, 0.9391, 0.678], ["Ta", 0.4107, 0.5408, 0.7524], ["O", 0.4074, 0.2099, 0.58], ["N", 0.0603, 0.2823, 0.6846], ["Ca", 0.9476, 0.5463, 0.5944], ["O", 0.4723, 0.993, 0.906], ["O", 0.2799, 0.9339, 0.7078], ["O", 0.5447, 0.9757, 0.7432], ["O", 0.8752, 0.0914, 0.6295], ["O", 0.2923, 0.8865, 0.654], ["O", 0.504, 0.9839, 0.5801], ["Ca", 0.1201, 0.238, 0.7511], ["Ca", 0.1251, 0.4599, 0.93], ["Ca", 0.9291, 0.3001, 0.6497], ["O", 0.1787, 0.0788, 0.6463], ["Ca", 0.1848, 0.1052, 0.8887], ["O", 0.6238, 0.2312, 0.7162], ["Ca", 0.8696, 0.7844, 0.5917], ["Ca", 0.954, 0.9269, 0.6459], ["Ta", 0.6497, 0.0686, 0.7149], ["Ca", 0.5322, 0.773, 0.5906], ["Ca", 0.8317, 0.4939, 0.8892]]}, "definitions": "The barrier for holes is the channel's valence edge less the insulator's, and that for electrons is the insulator's conduction edge less the channel's. By our own rule, the glass's valence edge passes over one filled level for every 20 anions, which in oxides usually puts it 0.2 to 0.7 eV under the highest, and with nitrogen can put it further. Its conduction edge passes over up to as many empty levels that are spread over fewer than ten atoms.", "run_times": ["r²SCAN and HSE06 on the channel's crystal (4 atoms): 11 s on 16 vCPUs (Intel Xeon).", "melt, quench and vibrations of the glass with PET-MAD, 6 runs (112 atoms): 2,282 to 2,369 s each on 4 vCPUs (AMD EPYC).", "r²SCAN relaxation of the glass in the DFT code, 6 runs (112 atoms): 209 to 995 s each on 16 vCPUs (AMD EPYC, Intel Xeon).", "levels of the glass in the DFT code, once with HSE06 and twice with dielectric-dependent PBE0, 6 runs (112 atoms): 305 to 668 s each on 16 vCPUs (AMD EPYC, Intel Xeon).", "melt and quench of the insulator on the channel with PET-MAD, 10 runs (289 atoms): 1,284 to 3,739 s each on 16 vCPUs (AMD EPYC).", "r²SCAN relaxation of the stack in the DFT code, 10 runs (379 atoms): 475 to 1,218 s each on 16 vCPUs (AMD EPYC, Intel Xeon)."]}